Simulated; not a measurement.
{"formula": "NH4Cl", "space_group": "P-43m", "property": "relaxed structure and ground state", "method": {"name": "HSEsol", "program": "dft", "in_general": "The crystal is relaxed with density functional theory in a plane-wave PAW code, using HSEsol, a hybrid of PBEsol with a quarter of exact exchange at short range, with spin. DFT starts from a learned potential's guess (PET-MAD or PET-OMat) where that lies near the starting structure, and from the starting structure too where the guess goes far. A few collinear magnetic orders are tried wherever a moment survives, and the relaxation keeps the starting symmetry unless such an order lowers it. All this is at 0 K, for perfectly ordered crystals, without zero-point energy, spin–orbit coupling, a Hubbard U or long-range dispersion forces. Here r²SCAN relaxes each crystal first and searches its magnetic orders. HSEsol then relaxes it again on a coarser k-mesh, and its energy is corrected to the usual mesh by the change that r²SCAN shows between the two. In HSE06, where we tested it, that leaves an error of about 2 meV per atom in an insulator, and up to 20 in a metal. Where both functionals give a crystal no moments and a gap of over 0.15 eV, and r²SCAN shows that the coarser mesh displaces its structure, that is corrected in the same way.", "caveats": ["HSEsol keeps HSE06's screening length, which HSE06's authors chose partly by its agreement with 13 solids' measured band gaps, and this crystal may have been among them.", "At room temperature it is cubic, with its NH₄ ions in two orientations at random. This is the cubic form that it takes when cold, in which they all have the same."]}, "values": {"volume_Å3_per_atom": 9.08, "density_g_per_cm3": 1.63, "formation_energy_eV_per_atom": -0.711, "band_gap_eV": 6.53, "least_direct_gap_eV": 6.53, "magnetic_order": "none"}, "structure": {"cell": {"a": 3.791}, "sites": [["N", "1a", 0, 0, 0], ["H", "4e", 0.1575, 0.1575, 0.1575], ["Cl", "1b", 0.5, 0.5, 0.5]], "relaxed_in": "HSEsol", "starting_structure": "a calculated one from the Materials Project", "before_relaxation": {"space_group": "P-43m", "cell": {"a": 3.809}, "sites": [["N", "1a", 0, 0, 0], ["H", "4e", 0.1567, 0.1567, 0.1567], ["Cl", "1b", 0.5, 0.5, 0.5]]}}, "notes_on_the_results": {"notes": ["Relaxed NH₄Cl: space group P-43m, 6 atoms in the primitive cell, 9.08 Å³ per atom, 1.63 g/cm³", "Neighbours: N has 4 H at 1.03 Å. H has 1 N at 1.03 Å, and faces 1 Cl at 2.25 Å (N–H···Cl 180°). Cl has 4 H at 2.25 Å.", "The strongest bonds, judged by their lengths, form separate NH₄ groups and single Cl atoms, and the shortest contact between those is H–Cl at 2.25 Å. Between atoms other than H it is N–Cl at 3.28 Å.", "Formation energy: −0.711 eV per atom, from N₂ molecules, H₂ molecules and Cl₂ molecules.", "Magnetism: no moments.", "r²SCAN had relaxed the crystal to 9.38 Å³ per atom.", "Band gap (HSEsol): 6.53 eV, direct, at Γ. On this structure r²SCAN's gap is 5.88 eV, and direct."]}, "run_times": {"this_calculation": ["r²SCAN single point, 3 runs (6 atoms): from 3 s (54 k-points) to 6 s (256 k-points, spin-polarised) on 4 vCPUs (Intel Xeon), summing to 13 s.", "r²SCAN relaxation, 2 runs (6 atoms): 4 s (256 k-points, 6 steps) and 5 s (686 k-points, 2 steps) on 4 vCPUs.", "HSEsol relaxation (6 atoms, 54 k-points, 4 steps): 12 s on 16 vCPUs (Intel Xeon).", "r²SCAN single point with band energies, 2 runs (6 atoms, 256 k-points): 2 s (bands at 3 k-points) and 4 s (bands at 72 k-points) on 4 vCPUs (Intel Xeon).", "HSEsol single point with band energies (6 atoms, 5×5×5 k-mesh, bands at 2 k-points): 5 s on 16 vCPUs (Intel Xeon).", "Together these used 6.4 vCPU-minutes."]}}